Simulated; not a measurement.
{"formula": "ZrP2S6", "space_group": "R3", "property": "relaxed structure and formation energy", "method": {"name": "r²SCAN+rVV10", "program": "dft", "known_error": "On layered crystals in our tests, it missed measured formation enthalpies by 0.08 eV per atom and volumes by 1.9% on average. Its competing phases and elements may have used any of our builds. Put on one zero, their energies agreed within 0.13 meV per atom in nine of ten, but about one magnetic run in fifty ended in another state."}, "notes": ["A learned potential took the relaxation's first steps, and DFT finished it. No distortion of lower symmetry was looked for, except any that an order of spins or orbitals brings, so the crystal may be unstable against one.", "The hull is built from a list of measured and predicted phases of these elements, in the same method. Most of those were relaxed by a learned potential and then loosely by DFT, which in a few left the potential's cell as it was.", "In our tests the cohesive energies of 22 transition metals missed by 0.4 eV per atom on average, and a compound carries its elements' errors in proportion.", "A label such as P1 counts that element's sites, in the structure's order.", "The gap in r²SCAN+rVV10 is typically 20 to 30% too narrow, by our tests."], "structure": {"cell": {"a": 6.161, "c": 19.388}, "sites": [["Zr", "3a", 0, 0, 0], ["P", "3a", 0, 0, 0.2763], ["P", "3a", 0, 0, 0.3894], ["S", "9b", 0.0316, 0.3372, 0.0848], ["S", "9b", 0.0341, 0.699, 0.9143]], "relaxed_in": "r²SCAN+rVV10", "before_relaxation": {"source": "a calculated one from the Alexandria database", "space_group": "R3", "cell": {"a": 6.294, "c": 21.72}, "sites": [["Zr", "3a", 0, 0, 0], ["P", "3a", 0, 0, 0.2823], ["P", "3a", 0, 0, 0.3842], ["S", "9b", 0.049, 0.3346, 0.0775], ["S", "9b", 0.0496, 0.7154, 0.9223]]}}, "values": {"formation_energy_eV_per_atom": -0.784, "energy_above_hull_meV_per_atom": 11, "cohesive_energy_eV_per_atom": 4.29, "band_gap_eV": 2.1, "gap_is_direct": false, "least_direct_gap_eV": 2.17, "density_g_per_cm3": 2.7, "volume_Å3_per_atom": 23.61, "magnetic_order": "none", "dimensions_of_bonding": 2, "is_polar": true, "nearest_neighbours_Å": {"P–S": 2.03, "Zr–S": 2.58}, "neighbours": {"Zr": "6 S at 2.58 Å [ZrS₆ octahedron, angles 83 to 102°]", "P1": "3 S at 2.03 Å and 1 P at 2.19 Å", "P2": "3 S at 2.03 Å and 1 P at 2.19 Å", "S1": "1 P at 2.03 Å and 1 Zr at 2.58 Å (P–S–Zr 107°)", "S2": "1 P at 2.03 Å and 1 Zr at 2.58 Å (P–S–Zr 107°)"}, "lowest_mixture_of_other_formulas": [{"formula": "ZrP2S7", "space_group": "Fddd", "share_of_atoms": 0.889, "formation_energy_eV_per_atom": -0.744, "structure_is_from": "the Materials Project"}, {"formula": "ZrS2", "space_group": "P-3m1", "share_of_atoms": 0.067, "formation_energy_eV_per_atom": -1.796, "structure_is_from": "the Materials Project"}, {"formula": "P", "share_of_atoms": 0.044}], "energy_above_that_mixture_meV_per_atom": -3}, "notes_on_the_results": {"notes": ["Through its 6 S, Zr shares corners with 6 P. Through its 3 S, each P shares corners with 3 Zr.", "The strongest bonds, judged by their lengths, form layers, and the shortest contact between those is S–S at 3.72 Å.", "The formation energy is relative to ω-Zr (lower in r²SCAN+rVV10 than its usual form), black P (measured enthalpies usually start from red P or else from white P, which lies higher) and orthorhombic S₈.", "The crystal lies 11 meV per atom above another structure of this formula, one from the Materials Project in space group P4_2/m. That structure has a formation energy of −0.795 eV per atom and 23.7 Å³ per atom, and is listed with 18 atoms in its primitive cell. On its own mesh of k-points, that structure's gap is 1.9 eV in r²SCAN+rVV10. The Materials Project or the COD lists a sample in that space group.", "No moments survive from a start with parallel spins.", "The band gap is indirect, from a point near k = (0.61, −0.32, 0.95) to a point near k = (0.25, 0.25, 0.02). At their nearest, the two edges' k-points lie 0.22 Å⁻¹ apart. The least direct gap lies at a point near k = (0.57, −0.29, 0.2). Here k is in the reciprocal axes of the conventional cell."]}, "run_times": {"relaxation_and_ground_state": ["The learned potential PET-MAD, first guess at the structure, which DFT may not use (9 atoms): 11 s on 4 vCPUs (AMD EPYC).", "r²SCAN+rVV10 single point (9 atoms, 50 k-points, spin-polarised): 11 s on 4 vCPUs (AMD EPYC).", "r²SCAN+rVV10 relaxation (9 atoms, 50 k-points, 8 steps): 13 s on 4 vCPUs (AMD EPYC).", "r²SCAN+rVV10 relaxation (9 atoms, 200 k-points, 2 steps): 7 s on 16 vCPUs (AMD EPYC).", "r²SCAN+rVV10 single point with band energies, 4 runs (9 atoms, 4×4×4 k-mesh): from 8 s (bands at 30 k-points) to 15 s (bands at 65 k-points) on 4 vCPUs (AMD EPYC), summing to 44 s.", "Together these used 7.1 vCPU-minutes."]}}